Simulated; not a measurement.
{"material": "C2/m Ni₃Sn₄(001) on P-3m1 Ag₂F(01-11)", "family": "joints between two conductors", "design": {"substrate": "Ag2F", "film": "Ni3Sn4", "fit": 1}, "method": "One abrupt interface between two stoichiometric slabs in vacuum, at 0 K, with the film strained to the substrate. Indices are on the axes of each space group's standard setting. Each crystal was relaxed beforehand in r²SCAN+rVV10 in VASP. The learned potential PET-MAD ranked its faces and endings, and with D3 chose the arrangement, and but for magnetic metals and some other magnets set the film's thinning and inner displacements and each slab's far face, which DFT holds as they are. r²SCAN+rVV10 in our DFT code (PAW, 480 eV, dipole correction) relaxed up to 6 Å on each side of the interface, and the same atoms of each slab alone, for up to three pairs of endings. The values are those of the pair with the highest work of separation less the cost of its two cuts, which is the potential's less what the bare slabs gain in DFT.", "check_against_measurements": {"summary": "The works were compared with published values for 30 pairs. The 6 pairs of solid elements, whose values rest on estimated surface energies, were 0.27 J/m² off (root mean square), but the 24 of a metal on a carbide, nitride or boride, mostly measured as liquid drops and then raised by 28% (the median by which the solid metals' calculated surface energies exceed their liquids' measured surface tensions), were 1.3 J/m² too high on average, and their differences hardly beat predicting none (1.15 against 1.26 J/m²). The work functions of 41 faces, nearly all of elements, were 0.31 eV off, and 0.11 eV too low on average. Works between other compounds, and the distance, are unchecked. About a fifth of the library was added after this comparison: most of its magnets, ordered alloys and semimetals, every crystal of over 24 atoms, and those with Pr, Nd or a noble gas.", "properties": {"work of separation": {"bar": "missed, with an error in a change of 1.18 J/m², against a bar of 0.45 and 1.44 for predicting no change", "least_change_taken_as_resolved": "1.45 J/m²"}, "contact potential": {"bar": "missed, with an error in a change of 0.41 eV, against a bar of 0.30 and 0.82 for predicting no change", "least_change_taken_as_resolved": "0.45 eV"}}}, "warnings": ["Nothing tests how far the two crystals would react in time, or whether this interface could be grown. Other faces, endings or oxygen contents can give very different values."], "substrate": {"formula": "Ag2F", "space_group": "P-3m1", "lattice_lengths_A": [2.97, 2.97, 5.714], "face": "(01-11)", "cells_in_the_ending": 1, "outer_planes_before_relaxing": "Ag₂F, Ag₂F at 2.4 Å", "on_the_relaxed_bare_face": "each element's outermost atom lies at a depth of 0.0 Å for F and 0.1 Å for Ag", "bare_work_function_eV": 4.71}, "film": {"formula": "Ni3Sn4", "space_group": "C2/m", "lattice_lengths_A": [12.135, 4.041, 5.201], "face": "(001)", "cells_in_the_ending": 1, "outer_planes_before_relaxing": "NiSn, Sn at 0.7 Å, Ni at 1.7 Å, Sn at 2.6 Å", "on_the_relaxed_bare_face": "each element's outermost atom lies at a depth of 0.0 Å for Sn and 0.1 Å for Ni", "note": "The lattice lengths are the unstrained crystal's, and the bare levels the strained film's.", "bare_work_function_eV": 4.43}, "fit": "3 cells of Ni₃Sn₄(001) on 4 of Ag₂F(01-11), with [110] along [1-213], in 74.4 Å² and 123 atoms; the film is strained by +1.3% and −0.1% in the plane and −0.3% along its normal", "values": {"work_of_separation_J_per_m2": 1.54, "shortest_distance_across_A": 2.14, "contact_potential_eV": -0.28}, "standard_errors": {}, "definitions": {"work_of_separation_J_per_m2": "The energy to part the interface into two relaxed slabs, with the film still strained.", "shortest_distance_across_A": "The shortest distance between an atom of the substrate and one of the film.", "contact_potential_eV": "The film's work function less the substrate's, on the bare faces that join."}, "search": ["the learned potential PET-MAD, with D3's dispersion, relaxed 32 placings, and has a work of separation of 1.63 J/m² for this one", "Ag₂F ends, before relaxing and in one cell of its face, in Ag₂F, Ag₂F at 2.4 Å", "Ni₃Sn₄ ends, before relaxing and in one cell of its face, in NiSn, Sn at 0.7 Å, Ni at 1.7 Å, Sn at 2.6 Å"], "other_endings": [], "bonding": "shortest distance across 2.14 Å (Sn–F, the film's atom first); contacts within 1.17 times their covalent radii and 0.7 Å of both atoms' shortest: Sn–F 1.3 per nm² at 2.14 Å, Ni–Ag 8.1 per nm² at 2.65–3.08 Å, Sn–Ag 10.7 per nm² at 2.72–3.12 Å", "structure": {"cell_A": [[-1.485, 6.266, 0.0], [-11.879, 0.0, 0.0], [0.0, 0.0, 38.4]], "symbols": "Ag F Ag Ag F Ag Ag F Ag Ag F Ag Ag F Ag Ag F Ag Ag F Ag Ag F Ag Ag F Ag Ag F Ag Ag F Ag Ag F Ag Ag F Ag Ag F Ag Ag F Ag Ag F Ag Ag F Ag Ag F Ag Ag F Ag Ag F Ag Ni Sn Sn Ni Sn Sn Ni Ni Sn Sn Ni Sn Sn Ni Ni Sn Sn Ni Sn Sn Ni Ni Sn Sn Ni Sn Sn Ni Ni Sn Sn Ni Sn Sn Ni Ni Sn Sn Ni Sn Sn Ni Ni Sn Sn Ni Sn Sn Ni Ni Sn Sn Ni Sn Sn Ni Ni Sn Sn Ni Sn Sn Ni", "substrate_atoms": 60, "positions_from_the_learned_potential_A": [[-7.42, 6.08, 6.91], [-5.94, 4.15, 6.76], [-7.43, 2.23, 6.99], [-5.94, 5.1, 9.22], [-7.42, 3.2, 9.31], [-5.95, 1.24, 9.34], [-7.42, 4.06, 11.57], [-5.94, 2.11, 11.63], [-7.42, 0.16, 11.7], [-5.93, 3.06, 13.86], [-7.41, 1.08, 14.11], [-7.42, 5.45, 14.01], [-7.44, 2.2, 16.2], [-8.77, 0.28, 16.7], [-5.95, 4.51, 16.3], [-4.45, 6.08, 6.91], [-2.97, 4.15, 6.76], [-4.46, 2.23, 6.99], [-2.97, 5.1, 9.22], [-4.45, 3.2, 9.31], [-2.98, 1.24, 9.34], [-4.45, 4.06, 11.57], [-2.97, 2.11, 11.63], [-4.45, 0.16, 11.7], [-2.96, 3.0, 13.92], [-4.42, 1.04, 14.15], [-4.42, 5.4, 14.05], [-4.59, 2.08, 16.28], [-5.92, 0.14, 16.7], [-3.0, 4.25, 16.43], [-1.48, 6.08, 6.91], [-11.88, 4.15, 6.76], [-1.49, 2.23, 6.99], [-11.88, 5.1, 9.22], [-1.48, 3.2, 9.31], [-11.89, 1.24, 9.34], [-1.48, 4.06, 11.57], [-11.88, 2.11, 11.63], [-1.48, 0.16, 11.7], [-11.89, 3.05, 13.91], [-1.48, 1.03, 14.08], [-1.5, 5.37, 14.08], [-1.34, 2.01, 16.3], [-3.01, 0.37, 16.79], [-11.86, 4.37, 16.51], [-10.39, 6.08, 6.91], [-8.91, 4.15, 6.76], [-10.4, 2.23, 6.99], [-8.91, 5.1, 9.22], [-10.39, 3.2, 9.31], [-8.92, 1.24, 9.34], [-10.39, 4.06, 11.57], [-8.91, 2.11, 11.63], [-10.39, 0.16, 11.7], [-8.91, 3.08, 13.85], [-10.38, 1.04, 14.04], [-10.43, 5.42, 14.04], [-10.35, 2.1, 16.13], [-1.56, 6.22, 16.54], [-8.98, 4.54, 16.3], [-5.97, 4.75, 31.56], [-3.42, 4.44, 31.64], [-3.59, 0.89, 31.18], [-4.83, 2.86, 30.15], [-6.09, 4.89, 29.12], [-2.84, 3.5, 28.6], [-3.7, 1.02, 28.43], [-1.75, 1.71, 26.81], [-4.07, 5.46, 26.69], [-4.3, 2.02, 26.06], [-5.54, 4.03, 25.12], [-1.83, 1.87, 24.18], [-3.56, 4.69, 23.55], [-4.39, 2.18, 23.44], [-2.45, 2.88, 21.8], [-3.32, 0.39, 21.69], [-5.01, 3.16, 21.08], [-6.27, 5.21, 20.07], [-2.51, 2.97, 19.05], [-4.19, 5.73, 18.7], [-5.09, 3.32, 18.57], [-1.02, 0.57, 31.56], [-10.35, 0.26, 31.64], [-12.01, 2.98, 31.18], [-1.36, 4.95, 30.15], [-1.14, 0.72, 29.12], [-11.26, 5.59, 28.6], [-12.11, 3.11, 28.43], [-10.16, 3.8, 26.81], [-10.99, 1.28, 26.69], [-12.72, 4.11, 26.06], [-2.08, 6.12, 25.12], [-10.25, 3.96, 24.18], [-10.49, 0.52, 23.55], [-12.8, 4.27, 23.44], [-10.86, 4.96, 21.83], [-11.71, 2.47, 21.7], [-1.54, 5.25, 21.08], [-1.33, 1.02, 20.13], [-10.96, 5.03, 19.17], [-11.21, 1.67, 18.7], [-1.6, 5.41, 18.59], [-9.44, 2.66, 31.56], [-6.89, 2.35, 31.64], [-8.54, 5.07, 31.18], [-8.29, 0.77, 30.15], [-9.55, 2.8, 29.12], [-6.31, 1.41, 28.6], [-8.65, 5.2, 28.43], [-6.7, 5.88, 26.81], [-7.53, 3.37, 26.69], [-9.25, 6.2, 26.06], [-9.01, 1.94, 25.12], [-6.78, 6.05, 24.18], [-7.02, 2.61, 23.55], [-7.86, 0.1, 23.44], [-5.91, 0.79, 21.83], [-8.22, 4.58, 21.69], [-8.43, 1.06, 21.07], [-9.68, 3.09, 20.19], [-6.01, 0.88, 18.97], [-7.69, 3.62, 18.65], [-8.65, 1.18, 18.58]], "relaxed_positions_A": [[-7.42, 6.08, 6.91], [-5.94, 4.15, 6.76], [-7.43, 2.23, 6.99], [-5.94, 5.1, 9.22], [-7.42, 3.2, 9.31], [-5.95, 1.24, 9.34], [-7.42, 4.06, 11.57], [-5.94, 2.11, 11.63], [-7.42, 0.16, 11.7], [-5.93, 3.07, 13.87], [-7.41, 1.11, 14.05], [-7.42, 5.45, 14.01], [-7.45, 2.2, 16.2], [-8.82, 0.28, 16.61], [-5.95, 4.5, 16.3], [-4.45, 6.08, 6.91], [-2.97, 4.15, 6.76], [-4.46, 2.23, 6.99], [-2.97, 5.1, 9.22], [-4.45, 3.2, 9.31], [-2.98, 1.24, 9.34], [-4.45, 4.06, 11.57], [-2.97, 2.11, 11.63], [-4.45, 0.16, 11.7], [-2.95, 3.0, 13.92], [-4.42, 1.07, 14.08], [-4.42, 5.38, 14.06], [-4.6, 2.06, 16.28], [-5.94, 0.15, 16.59], [-3.05, 4.23, 16.42], [-1.48, 6.08, 6.91], [-11.88, 4.15, 6.76], [-1.49, 2.23, 6.99], [-11.88, 5.1, 9.22], [-1.48, 3.2, 9.31], [-11.89, 1.24, 9.34], [-1.48, 4.06, 11.57], [-11.88, 2.11, 11.63], [-1.48, 0.16, 11.7], [-11.9, 3.07, 13.93], [-1.5, 1.03, 14.07], [-1.51, 5.38, 14.08], [-1.33, 2.04, 16.33], [-3.0, 0.35, 16.76], [-11.85, 4.39, 16.5], [-10.39, 6.08, 6.91], [-8.91, 4.15, 6.76], [-10.4, 2.23, 6.99], [-8.91, 5.1, 9.22], [-10.39, 3.2, 9.31], [-8.92, 1.24, 9.34], [-10.39, 4.06, 11.57], [-8.91, 2.11, 11.63], [-10.39, 0.16, 11.7], [-8.92, 3.1, 13.86], [-10.4, 1.06, 14.0], [-10.43, 5.43, 14.04], [-10.35, 2.1, 16.12], [-1.64, 6.18, 16.55], [-8.98, 4.55, 16.29], [-5.95, 4.71, 31.55], [-3.4, 4.4, 31.62], [-3.57, 0.86, 31.17], [-4.8, 2.83, 30.14], [-6.07, 4.86, 29.1], [-2.82, 3.47, 28.58], [-3.67, 0.99, 28.42], [-1.72, 1.68, 26.79], [-4.04, 5.43, 26.68], [-4.28, 1.99, 26.05], [-5.52, 4.0, 25.11], [-1.81, 1.84, 24.17], [-3.54, 4.66, 23.53], [-4.37, 2.15, 23.43], [-2.44, 2.85, 21.78], [-3.3, 0.36, 21.7], [-4.99, 3.12, 21.05], [-6.27, 5.19, 20.08], [-2.5, 2.97, 19.07], [-4.23, 5.76, 18.7], [-5.07, 3.33, 18.55], [-1.0, 0.54, 31.55], [-10.33, 0.23, 31.62], [-11.99, 2.95, 31.17], [-1.34, 4.92, 30.14], [-1.12, 0.69, 29.1], [-11.23, 5.56, 28.58], [-12.09, 3.08, 28.42], [-10.14, 3.76, 26.79], [-10.97, 1.25, 26.68], [-12.7, 4.08, 26.05], [-2.06, 6.09, 25.11], [-10.23, 3.93, 24.17], [-10.47, 0.49, 23.53], [-12.78, 4.24, 23.43], [-10.84, 4.93, 21.81], [-11.71, 2.45, 21.69], [-1.52, 5.23, 21.06], [-1.31, 1.01, 20.12], [-10.94, 5.03, 19.16], [-11.21, 1.68, 18.67], [-1.62, 5.43, 18.56], [-9.42, 2.63, 31.55], [-6.87, 2.32, 31.62], [-8.52, 5.04, 31.17], [-8.27, 0.74, 30.14], [-9.53, 2.77, 29.1], [-6.28, 1.38, 28.58], [-8.62, 5.17, 28.42], [-6.67, 5.85, 26.79], [-7.51, 3.34, 26.68], [-9.23, 6.16, 26.05], [-8.98, 1.91, 25.11], [-6.76, 6.02, 24.17], [-7.0, 2.57, 23.53], [-7.83, 0.06, 23.43], [-5.89, 0.75, 21.81], [-8.21, 4.54, 21.69], [-8.42, 1.04, 21.06], [-9.68, 3.07, 20.2], [-6.0, 0.88, 19.0], [-7.7, 3.63, 18.63], [-8.63, 1.18, 18.58]], "largest_force_eV_per_A": 0.024}, "run_times": ["structure search with the learned potential PET-MAD and D3 (123 atoms): 225 s on 16 vCPUs (AMD EPYC).", "r²SCAN+rVV10 relaxation of a slab in our DFT code, 3 runs (60 to 123 atoms): 96 to 738 s each on 16 vCPUs (AMD EPYC, Intel Xeon).", "r²SCAN+rVV10 single point of a slab in our DFT code (123 atoms): 314 s on 60 vCPUs (Intel Xeon).", "r²SCAN+rVV10 single point of a slab in our DFT code, 2 runs (60 to 63 atoms): 103 to 154 s each on 16 vCPUs (AMD EPYC)."]}